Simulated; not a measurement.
{"series": "Ions by the loss of Me from SiMe2X2, in the gas", "what_changes": "the ligand X", "about": "These values are gathered from the members' own records, and the series may have further members that aren't given here. A pair of members is compared in the methods that have both. The methods disagree on it if two put it in opposite orders, each by more than any stated margin, and it's otherwise too close to tell if one is within that margin. Signs are counted likewise. A percentage is null where the mean size is within the margin. Agreement between methods doesn't show that they're right.", "quantities": [{"quantity": "the threshold at 0 K of dissociative attachment, with the electron on what is lost, in eV", "methods_and_checks": ["A threshold is the least energy that an electron has to bring for the parts at rest, with no barrier or resonance calculated, and a negative one means that the step gives out energy. Single points in PySCF, in a triple-zeta basis with diffuse functions (quadruple zeta for CCSD(T)), on ωB97X-D3(BJ) structures, with a shared spin–orbit shift and, unless the value is vertical, zero-point energy. A member may never have been made. Each ion has the lowest form that any start reached. Other isomers weren't searched for, and may lie lower. Thresholds of attachment aren't checked against measurements."], "members": [{"member": "e⁻ + SiH2Me2 → SiH2Me + CH3⁻ (X = H)", "ωB97M-V": 3.84, "PBE0-D3(BJ)": 3.77, "r²SCAN-D4": 3.65, "B2GP-PLYP-D3(BJ)": 3.8, "CCSD(T)": 3.76}, {"member": "e⁻ + SiMe2F2 → SiMeF2 + CH3⁻ (X = F)", "ωB97M-V": 4.2, "PBE0-D3(BJ)": 4.11, "r²SCAN-D4": 4.0, "B2GP-PLYP-D3(BJ)": 4.14, "CCSD(T)": 4.13}, {"member": "e⁻ + SiMe2Cl2 → SiMeCl2 + CH3⁻ (X = Cl)", "ωB97M-V": 4.01, "PBE0-D3(BJ)": 3.91, "r²SCAN-D4": 3.78, "B2GP-PLYP-D3(BJ)": 3.95, "CCSD(T)": 3.94}, {"member": "e⁻ + SiMe2Br2 → SiMeBr2 + CH3⁻ (X = Br)", "ωB97M-V": 3.92, "PBE0-D3(BJ)": 3.82, "r²SCAN-D4": 3.69, "B2GP-PLYP-D3(BJ)": 3.85, "CCSD(T)": 3.85}, {"member": "e⁻ + SiMe2I2 → SiMeI2 + CH3⁻ (X = I)", "ωB97M-V": 3.8, "PBE0-D3(BJ)": 3.71, "r²SCAN-D4": 3.57, "B2GP-PLYP-D3(BJ)": 3.73, "CCSD(T)": 3.71}, {"member": "e⁻ + SiMe2(NH2)2 → SiMe(NH2)2 + CH3⁻ (X = NH2, amido)", "ωB97M-V": 3.98, "PBE0-D3(BJ)": 3.87, "r²SCAN-D4": 3.76, "B2GP-PLYP-D3(BJ)": 3.92, "CCSD(T)": 3.91}, {"member": "e⁻ + SiMe2(NMe2)2 → SiMe(NMe2)2 + CH3⁻ (X = NMe2, dimethylamido)", "ωB97M-V": 3.96, "PBE0-D3(BJ)": 3.84, "r²SCAN-D4": 3.7, "B2GP-PLYP-D3(BJ)": 3.88, "CCSD(T)": 3.86}, {"member": "e⁻ + SiMe2(OH)2 → SiMe(OH)2 + CH3⁻ (X = OH, hydroxo)", "ωB97M-V": 4.07, "PBE0-D3(BJ)": 3.97, "r²SCAN-D4": 3.85, "B2GP-PLYP-D3(BJ)": 4.01, "CCSD(T)": 4.01}, {"member": "e⁻ + SiMe2(OMe)2 → SiMe(OMe)2 + CH3⁻ (X = OMe, methoxo)", "ωB97M-V": 4.11, "PBE0-D3(BJ)": 3.99, "r²SCAN-D4": 3.88, "B2GP-PLYP-D3(BJ)": 4.03, "CCSD(T)": 4.03}, {"member": "e⁻ + SiMe2(OEt)2 → SiMe(OEt)2 + CH3⁻ (X = OEt, ethoxo)", "ωB97M-V": 4.1, "PBE0-D3(BJ)": 3.97, "r²SCAN-D4": 3.86, "B2GP-PLYP-D3(BJ)": 4.02, "CCSD(T)": 4.02}], "agreement": {"margin": 0.05, "all methods": {"on_each_member's_sign": {"agree": 10, "disagree": 0}, "on_each_pair's_order": {"agree": 34, "disagree": 0, "too_close_to_tell": 11}}, "PBE0-D3(BJ) against ωB97M-V": {"on_each_member's_sign": {"agree": 10, "disagree": 0}, "on_each_pair's_order": {"agree": 35, "disagree": 0, "too_close_to_tell": 10}, "mean_difference": -0.103, "mean_absolute_difference_as_percent_of_the_mean_size": 2.6, "mean_absolute_difference_in_changes_between_members_as_percent_of_their_mean_size": 13.8}, "r²SCAN-D4 against ωB97M-V": {"on_each_member's_sign": {"agree": 10, "disagree": 0}, "on_each_pair's_order": {"agree": 35, "disagree": 0, "too_close_to_tell": 10}, "mean_difference": -0.225, "mean_absolute_difference_as_percent_of_the_mean_size": 5.6, "mean_absolute_difference_in_changes_between_members_as_percent_of_their_mean_size": 14.7}, "B2GP-PLYP-D3(BJ) against ωB97M-V": {"on_each_member's_sign": {"agree": 10, "disagree": 0}, "on_each_pair's_order": {"agree": 36, "disagree": 0, "too_close_to_tell": 9}, "mean_difference": -0.066, "mean_absolute_difference_as_percent_of_the_mean_size": 1.7, "mean_absolute_difference_in_changes_between_members_as_percent_of_their_mean_size": 9.5}, "CCSD(T) against ωB97M-V": {"on_each_member's_sign": {"agree": 10, "disagree": 0}, "on_each_pair's_order": {"agree": 37, "disagree": 0, "too_close_to_tell": 8}, "mean_difference": -0.077, "mean_absolute_difference_as_percent_of_the_mean_size": 1.9, "mean_absolute_difference_in_changes_between_members_as_percent_of_their_mean_size": 8.7}}}, {"quantity": "the threshold at 0 K of dissociative ionisation, in eV", "methods_and_checks": ["A threshold is the least energy that an electron has to bring for the parts at rest, with no barrier or resonance calculated, and a negative one means that the step gives out energy. Single points in PySCF, in a triple-zeta basis with diffuse functions (quadruple zeta for CCSD(T)), on ωB97X-D3(BJ) structures, with a shared spin–orbit shift and, unless the value is vertical, zero-point energy. A member may never have been made. Each ion has the lowest form that any start reached. Other isomers weren't searched for, and may lie lower. The check that follows covers only the members that are marked as within it. On 16 measured thresholds of dissociative ionisation (of halomethanes, three hydrides and three carbonyls), ωB97M-V is off by a mean of 0.25 eV (2.1%), which passes the limit of 3% that was set beforehand, as do its trends."], "members": [{"member": "e⁻ + SiH2Me2 → SiH2Me⁺ + CH3 + 2 e⁻ (X = H)", "ωB97M-V": 11.1, "PBE0-D3(BJ)": 11.12, "r²SCAN-D4": 11.03, "B2GP-PLYP-D3(BJ)": 11.02, "CCSD(T)": 11.17}, {"member": "e⁻ + SiMe2F2 → SiMeF2⁺ + CH3 + 2 e⁻ (X = F)", "ωB97M-V": 11.78, "PBE0-D3(BJ)": 11.78, "r²SCAN-D4": 11.65, "B2GP-PLYP-D3(BJ)": 11.73, "CCSD(T)": 11.84}, {"member": "e⁻ + SiMe2Cl2 → SiMeCl2⁺ + CH3 + 2 e⁻ (X = Cl)", "ωB97M-V": 11.19, "PBE0-D3(BJ)": 11.16, "r²SCAN-D4": 11.01, "B2GP-PLYP-D3(BJ)": 11.13, "CCSD(T)": 11.25}, {"member": "e⁻ + SiMe2Br2 → SiMeBr2⁺ + CH3 + 2 e⁻ (X = Br)", "ωB97M-V": 11.02, "PBE0-D3(BJ)": 10.95, "r²SCAN-D4": 10.8, "B2GP-PLYP-D3(BJ)": 10.91, "CCSD(T)": 11.05}, {"member": "e⁻ + SiMe2I2 → SiMeI2⁺ + CH3 + 2 e⁻ (X = I)", "ωB97M-V": 10.76, "PBE0-D3(BJ)": 10.64, "r²SCAN-D4": 10.47, "B2GP-PLYP-D3(BJ)": 10.59, "CCSD(T)": 10.71}, {"member": "e⁻ + SiMe2(NH2)2 → SiMe(NH2)2⁺ + CH3 + 2 e⁻ (X = NH2, amido)", "ωB97M-V": 9.32, "PBE0-D3(BJ)": 9.27, "r²SCAN-D4": 9.14, "B2GP-PLYP-D3(BJ)": 9.24, "CCSD(T)": 9.39}, {"member": "e⁻ + SiMe2(NMe2)2 → SiMe(NMe2)2⁺ + CH3 + 2 e⁻ (X = NMe2, dimethylamido)", "ωB97M-V": 9.02, "PBE0-D3(BJ)": 8.96, "r²SCAN-D4": 8.8, "B2GP-PLYP-D3(BJ)": 8.88, "CCSD(T)": 9.0}, {"member": "e⁻ + SiMe2(OH)2 → SiMe(OH)2⁺ + CH3 + 2 e⁻ (X = OH, hydroxo)", "ωB97M-V": 10.31, "PBE0-D3(BJ)": 10.29, "r²SCAN-D4": 10.16, "B2GP-PLYP-D3(BJ)": 10.24, "CCSD(T)": 10.39}, {"member": "e⁻ + SiMe2(OMe)2 → SiMe(OMe)2⁺ + CH3 + 2 e⁻ (X = OMe, methoxo)", "ωB97M-V": 9.96, "PBE0-D3(BJ)": 9.92, "r²SCAN-D4": 9.8, "B2GP-PLYP-D3(BJ)": 9.84, "CCSD(T)": 10.0}, {"member": "e⁻ + SiMe2(OEt)2 → SiMe(OEt)2⁺ + CH3 + 2 e⁻ (X = OEt, ethoxo)", "ωB97M-V": 9.77, "PBE0-D3(BJ)": 9.72, "r²SCAN-D4": 9.59, "B2GP-PLYP-D3(BJ)": 9.65, "CCSD(T)": 9.83}], "agreement": {"margin": 0.05, "all methods": {"on_each_member's_sign": {"agree": 10, "disagree": 0}, "on_each_pair's_order": {"agree": 44, "disagree": 0, "too_close_to_tell": 1}}, "PBE0-D3(BJ) against ωB97M-V": {"on_each_member's_sign": {"agree": 10, "disagree": 0}, "on_each_pair's_order": {"agree": 44, "disagree": 0, "too_close_to_tell": 1}, "mean_difference": -0.042, "mean_absolute_difference_as_percent_of_the_mean_size": 0.4, "mean_absolute_difference_in_changes_between_members_as_percent_of_their_mean_size": 4.2}, "r²SCAN-D4 against ωB97M-V": {"on_each_member's_sign": {"agree": 10, "disagree": 0}, "on_each_pair's_order": {"agree": 44, "disagree": 0, "too_close_to_tell": 1}, "mean_difference": -0.178, "mean_absolute_difference_as_percent_of_the_mean_size": 1.7, "mean_absolute_difference_in_changes_between_members_as_percent_of_their_mean_size": 6.3}, "B2GP-PLYP-D3(BJ) against ωB97M-V": {"on_each_member's_sign": {"agree": 10, "disagree": 0}, "on_each_pair's_order": {"agree": 45, "disagree": 0}, "mean_difference": -0.1, "mean_absolute_difference_as_percent_of_the_mean_size": 1.0, "mean_absolute_difference_in_changes_between_members_as_percent_of_their_mean_size": 4.2}, "CCSD(T) against ωB97M-V": {"on_each_member's_sign": {"agree": 10, "disagree": 0}, "on_each_pair's_order": {"agree": 45, "disagree": 0}, "mean_difference": 0.04, "mean_absolute_difference_as_percent_of_the_mean_size": 0.5, "mean_absolute_difference_in_changes_between_members_as_percent_of_their_mean_size": 4.3}}}, {"quantity": "the threshold at 0 K of dissociative attachment, with the electron on what remains, in eV", "methods_and_checks": ["A threshold is the least energy that an electron has to bring for the parts at rest, with no barrier or resonance calculated, and a negative one means that the step gives out energy. Single points in PySCF, in a triple-zeta basis with diffuse functions (quadruple zeta for CCSD(T)), on ωB97X-D3(BJ) structures, with a shared spin–orbit shift and, unless the value is vertical, zero-point energy. A member may never have been made. Each ion has the lowest form that any start reached. Other isomers weren't searched for, and may lie lower. Thresholds of attachment aren't checked against measurements."], "members": [{"member": "e⁻ + SiH2Me2 → SiH2Me⁻ + CH3 (X = H)", "ωB97M-V": 2.72, "PBE0-D3(BJ)": 2.68, "r²SCAN-D4": 2.55, "B2GP-PLYP-D3(BJ)": 2.76, "CCSD(T)": 2.69}, {"member": "e⁻ + SiMe2F2 → SiMeF2⁻ + CH3 (X = F)", "ωB97M-V": 2.54, "PBE0-D3(BJ)": 2.56, "r²SCAN-D4": 2.48, "B2GP-PLYP-D3(BJ)": 2.58, "CCSD(T)": 2.57}, {"member": "e⁻ + SiMe2Cl2 → SiMeCl2⁻ + CH3 (X = Cl)", "ωB97M-V": 1.77, "PBE0-D3(BJ)": 1.78, "r²SCAN-D4": 1.69, "B2GP-PLYP-D3(BJ)": 1.78, "CCSD(T)": 1.77}, {"member": "e⁻ + SiMe2Br2 → SiMeBr2⁻ + CH3 (X = Br)", "ωB97M-V": 1.48, "PBE0-D3(BJ)": 1.49, "r²SCAN-D4": 1.38, "B2GP-PLYP-D3(BJ)": 1.48, "CCSD(T)": 1.46}, {"member": "e⁻ + SiMe2I2 → SiMeI2⁻ + CH3 (X = I)", "ωB97M-V": 1.14, "PBE0-D3(BJ)": 1.16, "r²SCAN-D4": 1.05, "B2GP-PLYP-D3(BJ)": 1.16, "CCSD(T)": 1.13}, {"member": "e⁻ + SiMe2(NH2)2 → SiMe(NH2)2⁻ + CH3 (X = NH2, amido)", "ωB97M-V": 3.21, "PBE0-D3(BJ)": 3.18, "r²SCAN-D4": 3.06, "B2GP-PLYP-D3(BJ)": 3.2, "CCSD(T)": 3.15}, {"member": "e⁻ + SiMe2(NMe2)2 → SiMe(NMe2)2⁻ + CH3 (X = NMe2, dimethylamido)", "ωB97M-V": 2.99, "PBE0-D3(BJ)": 2.98, "r²SCAN-D4": 2.8, "B2GP-PLYP-D3(BJ)": 2.99, "CCSD(T)": 2.93}, {"member": "e⁻ + SiMe2(OH)2 → SiMe(OH)2⁻ + CH3 (X = OH, hydroxo)", "ωB97M-V": 2.99, "PBE0-D3(BJ)": 2.98, "r²SCAN-D4": 2.87, "B2GP-PLYP-D3(BJ)": 2.99, "CCSD(T)": 2.96}, {"member": "e⁻ + SiMe2(OMe)2 → SiMe(OMe)2⁻ + CH3 (X = OMe, methoxo)", "ωB97M-V": 2.92, "PBE0-D3(BJ)": 2.91, "r²SCAN-D4": 2.79, "B2GP-PLYP-D3(BJ)": 2.95, "CCSD(T)": 2.91}, {"member": "e⁻ + SiMe2(OEt)2 → SiMe(OEt)2⁻ + CH3 (X = OEt, ethoxo)", "ωB97M-V": 2.88, "PBE0-D3(BJ)": 2.87, "r²SCAN-D4": 2.75, "B2GP-PLYP-D3(BJ)": 2.91, "CCSD(T)": 2.86}], "agreement": {"margin": 0.05, "all methods": {"on_each_member's_sign": {"agree": 10, "disagree": 0}, "on_each_pair's_order": {"agree": 40, "disagree": 0, "too_close_to_tell": 5}}, "PBE0-D3(BJ) against ωB97M-V": {"on_each_member's_sign": {"agree": 10, "disagree": 0}, "on_each_pair's_order": {"agree": 43, "disagree": 0, "too_close_to_tell": 2}, "mean_difference": -0.005, "mean_absolute_difference_as_percent_of_the_mean_size": 0.7, "mean_absolute_difference_in_changes_between_members_as_percent_of_their_mean_size": 2.9}, "r²SCAN-D4 against ωB97M-V": {"on_each_member's_sign": {"agree": 10, "disagree": 0}, "on_each_pair's_order": {"agree": 41, "disagree": 0, "too_close_to_tell": 4}, "mean_difference": -0.122, "mean_absolute_difference_as_percent_of_the_mean_size": 5.0, "mean_absolute_difference_in_changes_between_members_as_percent_of_their_mean_size": 6.0}, "B2GP-PLYP-D3(BJ) against ωB97M-V": {"on_each_member's_sign": {"agree": 10, "disagree": 0}, "on_each_pair's_order": {"agree": 41, "disagree": 0, "too_close_to_tell": 4}, "mean_difference": 0.016, "mean_absolute_difference_as_percent_of_the_mean_size": 0.7, "mean_absolute_difference_in_changes_between_members_as_percent_of_their_mean_size": 2.7}, "CCSD(T) against ωB97M-V": {"on_each_member's_sign": {"agree": 10, "disagree": 0}, "on_each_pair's_order": {"agree": 41, "disagree": 0, "too_close_to_tell": 4}, "mean_difference": -0.021, "mean_absolute_difference_as_percent_of_the_mean_size": 1.1, "mean_absolute_difference_in_changes_between_members_as_percent_of_their_mean_size": 3.8}}}]}